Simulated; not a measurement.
{"formula": "Zn2OS", "space_group": "I-42d", "property": "effective masses", "method": {"name": "r²SCAN without spin–orbit coupling or phonons, as the bare bands' conductivity masses, averaged over each edge's carriers at 300 K", "program": "The DFT code and BoltzTraP2 26.3.1", "known_error": "In our tests against HSE06 with spin–orbit coupling, r²SCAN's mean masses were 8% off for the electrons of 12 semiconductors and 13% off for the holes of nine, which were mostly too light."}, "notes": ["A carrier's mass is the harmonic mean over directions.", "The distance to the next band is the least at one k-point, among the states within 0.1 eV of the edge.", "The remaining notes are on the crystal's structure and ground state.", "The gap of an oxide of Zn, Cd, In or tetravalent Sn in r²SCAN is often half the real one."], "structure": {"cell": {"a": 4.958, "c": 9.901}, "sites": [["Zn", "8d", 0.1943, 0.25, 0.125], ["O", "4a", 0, 0, 0], ["S", "4b", 0, 0, 0.5]], "relaxed_in": "r²SCAN", "starting_structure": "a calculated one from the Open Quantum Materials Database"}, "values": {"electron_mass_mₑ": 0.2, "electron_masses_by_direction_mₑ": {"in the ab plane": 0.2, "along c": 0.19}, "electron_density_of_states_mass_mₑ": 0.19, "effective_density_of_conduction_states_at_300_K_per_cm3": 2.1e+18, "conduction_bottom_at": "Γ", "distance_to_the_next_conduction_band_eV": 2.36, "hole_mass_mₑ": 1.3, "hole_masses_by_direction_mₑ": {"in the ab plane": 2.3, "along c": 0.68}, "hole_density_of_states_mass_mₑ": 1.6, "effective_density_of_valence_states_at_300_K_per_cm3": 5.1e+19, "valence_top_at": "Γ", "distance_to_the_next_valence_band_eV": 0.13}, "ground_state": {"method": "r²SCAN", "program": "dft", "energy_above_hull_meV_per_atom": 65, "magnetic_order": "none"}, "run_times": {"this_property": ["r²SCAN single point with band energies, 4 runs (8 atoms, 75 k-points): from 6 s (bands at 50 k-points) to 14 s (bands at 158 k-points) on 4 vCPUs (AMD EPYC), summing to 41 s.", "r²SCAN single point with band energies, 2 runs (8 atoms, 75 k-points, bands at 320 k-points): 7 to 11 s each on 16 vCPUs.", "BoltzTraP2, band interpolation and Boltzmann transport (8 atoms, 4 bands, 394 irreducible k-points): 21 s on 4 vCPUs (AMD EPYC).", "Together these used 8.9 vCPU-minutes."]}}